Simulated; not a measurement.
{"formula": "Sr2MgP2", "space_group": "Ibam", "property": "infrared spectrum", "method": {"name": "r²SCAN+rVV10, from the harmonic vibrations at Γ and the Born charges, with the response to a field in r²SCAN", "program": "dft", "known_error": "In our tests of r²SCAN on 200 measured infrared and Raman lines of 41 crystals, half of the frequencies were within 1.6% and nine in ten within 7%, soft ones worst, but no intensity was compared with a measurement."}, "notes": ["By symmetry, the optical modes are 4Ag + 5B1g + 3B2g + 3B3g, seen in Raman spectra alone; 2B1u + 4B2u + 4B3u, seen in infrared spectra alone; and 2Au, seen in neither.", "Only a few kinds of bond are examined in naming a mode's motion, so it may also stretch others.", "The lines are at their harmonic, transverse frequencies. Stability away from Γ wasn't calculated. Intensities are areas, averaged over directions and for a mole of the formula as it's written. A relative one has the largest as 100, and is null where symmetry forbids the line. Brackets give the direction of the field that is absorbed. Only the main shares of the kinetic energy are given.", "The remaining notes are on the crystal's structure and ground state.", "The gap in r²SCAN+rVV10 is typically 20 to 30% too narrow, by our tests."], "caution": "Some of these results are doubtful; see the notes after them.", "structure": {"cell": {"a": 6.847, "b": 12.325, "c": 6.242}, "sites": [["Sr", "8j", 0.1688, 0.3562, 0], ["Mg", "4a", 0, 0, 0.25], ["P", "8j", 0.2223, 0.1111, 0]], "relaxed_in": "r²SCAN+rVV10", "starting_structure": "a calculated one from the Alexandria database"}, "values": {"infrared_active_lines": 10, "strongest_line_cm-1": 285, "its_intensity_km_per_mol": 587, "total_intensity_km_per_mol": 2575, "highest_polar_longitudinal_frequency_cm-1": 369, "lines": [{"frequency_cm-1": 84, "symmetry": "B3g", "relative_intensity": null, "raman_active": true, "kinetic_energy": "Sr 98%"}, {"frequency_cm-1": 91, "symmetry": "B3u (∥ a)", "relative_intensity": 0, "raman_active": false, "kinetic_energy": "Sr 91%"}, {"frequency_cm-1": 107, "symmetry": "B1g", "relative_intensity": null, "raman_active": true, "kinetic_energy": "Sr 93%"}, {"frequency_cm-1": 109, "symmetry": "B2u (∥ b)", "relative_intensity": 1, "raman_active": false, "kinetic_energy": "Sr 92%"}, {"frequency_cm-1": 111, "symmetry": "Au", "relative_intensity": null, "raman_active": false, "kinetic_energy": "Sr 100%"}, {"frequency_cm-1": 112, "symmetry": "Ag", "relative_intensity": null, "raman_active": true, "kinetic_energy": "Sr 99%"}, {"frequency_cm-1": 115, "symmetry": "B1g", "relative_intensity": null, "raman_active": true, "kinetic_energy": "Sr 98%"}, {"frequency_cm-1": 119, "symmetry": "B2g", "relative_intensity": null, "raman_active": true, "kinetic_energy": "Sr 95%"}, {"frequency_cm-1": 126, "symmetry": "Ag", "relative_intensity": null, "raman_active": true, "kinetic_energy": "Sr 93%"}, {"frequency_cm-1": 127, "symmetry": "B1u (∥ c)", "relative_intensity": 67, "raman_active": false, "kinetic_energy": "P 49%, Sr 33%, Mg 18%"}, {"frequency_cm-1": 160, "symmetry": "B3u (∥ a)", "relative_intensity": 85, "raman_active": false, "kinetic_energy": "P 66%, Sr 30%"}, {"frequency_cm-1": 168, "symmetry": "B1g", "relative_intensity": null, "raman_active": true, "kinetic_energy": "P 93%"}, {"frequency_cm-1": 179, "symmetry": "B2g", "relative_intensity": null, "raman_active": true, "kinetic_energy": "P 58%, Mg 38%"}, {"frequency_cm-1": 188, "symmetry": "B2u (∥ b)", "relative_intensity": 58, "raman_active": false, "kinetic_energy": "P 72%, Sr 25%"}, {"frequency_cm-1": 189, "symmetry": "B3g", "relative_intensity": null, "raman_active": true, "kinetic_energy": "P 74%, Mg 26%"}, {"frequency_cm-1": 194, "symmetry": "B2u (∥ b)", "relative_intensity": 7, "raman_active": false, "kinetic_energy": "P 62%, Mg 23%"}, {"frequency_cm-1": 202, "symmetry": "Ag", "relative_intensity": null, "raman_active": true, "kinetic_energy": "P 93%"}, {"frequency_cm-1": 238, "symmetry": "B3u (∥ a)", "relative_intensity": 1, "raman_active": false, "kinetic_energy": "P 79%"}, {"frequency_cm-1": 248, "symmetry": "Au", "relative_intensity": null, "raman_active": false, "kinetic_energy": "P 100%"}, {"frequency_cm-1": 252, "symmetry": "B1g", "relative_intensity": null, "raman_active": true, "kinetic_energy": "P 81%, Mg 16%"}, {"frequency_cm-1": 266, "symmetry": "B2g", "relative_intensity": null, "raman_active": true, "kinetic_energy": "Mg 57%, P 41%", "motion": "stretches Mg–P"}, {"frequency_cm-1": 285, "symmetry": "B1u (∥ c)", "relative_intensity": 100, "raman_active": false, "kinetic_energy": "Mg 73%, P 27%", "motion": "stretches Mg–P"}, {"frequency_cm-1": 295, "symmetry": "B3g", "relative_intensity": null, "raman_active": true, "kinetic_energy": "Mg 73%, P 26%", "motion": "stretches Mg–P"}, {"frequency_cm-1": 296, "symmetry": "Ag", "relative_intensity": null, "raman_active": true, "kinetic_energy": "P 100%", "motion": "stretches Mg–P"}, {"frequency_cm-1": 317, "symmetry": "B2u (∥ b)", "relative_intensity": 62, "raman_active": false, "kinetic_energy": "Mg 58%, P 41%", "motion": "stretches Mg–P"}, {"frequency_cm-1": 332, "symmetry": "B3u (∥ a)", "relative_intensity": 58, "raman_active": false, "kinetic_energy": "Mg 71%, P 27%", "motion": "stretches Mg–P"}, {"frequency_cm-1": 360, "symmetry": "B1g", "relative_intensity": null, "raman_active": true, "kinetic_energy": "Mg 80%, P 18%", "motion": "stretches Mg–P"}]}, "ground_state": {"method": "r²SCAN+rVV10", "program": "dft", "energy_above_hull_meV_per_atom": 25, "magnetic_order": "none"}, "notes_on_the_results": {"notes": ["The second strongest line, at 160 cm⁻¹, is 85% as strong as the strongest, so a small error could make them change places.", "The Born charges, as means over directions and each element's atoms, are 2.35 for Sr, 1.58 for Mg and −3.14 for P. A line's dipole needn't follow from the mean Born charges, since their principal values run from 1.18 to 1.94 for Mg.", "The remaining notes are on the crystal's structure and ground state.", "The crystal lies 25 meV per atom above another structure of this formula, one from OQMD in space group Cmc2_1."]}, "run_times": {"this_property": ["r²SCAN+rVV10 finite-difference Γ-point phonons with their ground state (10 atoms, 72 k-points): 22 s on 16 vCPUs (AMD EPYC).", "r²SCAN DFPT permittivity and Born charges with their ground state (10 atoms, 72 k-points, further k-points of its own for the field's response): 37 s on 16 vCPUs (Intel Xeon).", "Together these used 16 vCPU-minutes."]}}